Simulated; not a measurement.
{"formula": "LaScGeO5", "space_group": "C2/c", "property": "lattice thermal conductivity", "of": {"temperature_K": 300}, "method": {"name": "harmonic phonons by finite displacements in r²SCAN", "program": "Our DFT code for the forces and phonopy 4.13 for the interpolation, with our own scripts for the force constants and sums", "known_error": "In our tests of r²SCAN, 11 of 136 crystals with a measured structure had an imaginary mode, and in 7 crystals whose lowest mode was at 20i to 73i cm⁻¹, VASP's lay within 9 cm⁻¹ of it."}, "notes": ["Wavevectors q are in the reciprocal axes of the conventional cell.", "The remaining notes are on the crystal's structure and ground state.", "The gap in r²SCAN is typically 20 to 30% too narrow, by our tests."], "values": {"conductivity_W_per_m_K": null}, "structure": {"cell": {"a": 6.872, "b": 9.302, "c": 7.276, "beta": 111.63}, "sites": [["La", "4e", 0, 0.3281, 0.25], ["Sc", "4a", 0, 0, 0], ["Ge", "4e", 0, 0.6785, 0.25], ["O", "4e", 0, 0.087, 0.25], ["O", "8f", 0.1109, 0.2124, 0.6165], ["O", "8f", 0.1757, 0.4372, 0.9249]], "relaxed_in": "r²SCAN", "starting_structure": "a calculated one from the Alexandria database"}, "ground_state": {"method": "r²SCAN", "program": "our DFT code", "energy_above_hull_meV_per_atom": 9, "magnetic_order": "none"}, "notes_on_the_results": {"notes": ["No conductivity was calculated, since the Boltzmann equation needs every phonon to be real.", "There are imaginary modes at 1 of the 7 wavevectors that were calculated. The lowest calculated mode is 25i cm⁻¹ at q = (0, 1/2, 0). It has 70% of its kinetic energy on La and 18% on O, and moves the atoms mostly along c. La moves furthest. So the crystal would distort at 0 K, unless zero-point motion prevents it. Heat can make such a structure stable, which harmonic phonons can't show."]}, "run_times": {"this_property": ["Our DFT code, r²SCAN single point, 32 runs (16 atoms): from 13 s (48 k-points) to 28 s (4×4×4 k-mesh) on 4 vCPUs (AMD EPYC), summing to 13 min.", "Our DFT code, r²SCAN single point, 106 runs: from 10 s (32 atoms, 32 k-points) to 29 s (64 atoms, 12 k-points) on 16 vCPUs (AMD EPYC), summing to 31 min.", "Our DFT code, r²SCAN DFPT permittivity and Born charges with their ground state (16 atoms, 45 k-points, further k-points of its own for the field's response): 17 s on 16 vCPUs (AMD EPYC).", "phonopy, phonon spectrum and thermal properties from given force constants (16 atoms): 5 s on 4 vCPUs (AMD EPYC).", "phonopy, phonon density of states from given force constants (16 atoms): 3 s on 4 vCPUs (AMD EPYC).", "Together these used 9.1 vCPU-hours."]}}